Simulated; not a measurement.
{"formula": "MgCr5S8", "space_group": "I-4m2", "property": "lattice thermal conductivity", "of": {"temperature_K": 600}, "method": {"name": "the phonons' Boltzmann equation with three-phonon, four-phonon and isotope scattering but none by spins, and wave-like tunnelling between branches, on forces from r²SCAN", "program": "The DFT code, phono3py 4.13 and FourPhonon 1.3, with our own scripts for the force constants", "known_error": "In our test of r²SCAN near 300 K on 44 crystals that are bonded in three dimensions, it lay typically 13% above single crystals' measured values and 50% above polycrystals', and one in ten was off by a factor of 2. None of those was a metal or a magnet, or held hydrogen."}, "notes": ["The crystal is taken as perfectly ordered, and any mixing of its elements on one kind of site, as in a solid solution, would usually lower the conductivity, and greatly if their masses differ widely.", "The conductivity is a mean over directions, for the perfect lattice as it is at 0 K, whether or not that survives to this temperature.", "The force constants were fitted to the forces in 50 randomly displaced supercells, without the long-range forces of Born charges, for which the crystal's gap in r²SCAN is too narrow.", "The forces are those of the ferromagnetic state that was calculated, at 0 K. Heat that the spins carry is left out, and so is their scattering of phonons. That scattering would lower the lattice's part, above all where the spins are disordered. In our test at 300 K, MnF₂, MnO and MnTe, and NiO and Fe₂O₃ with a U, came out at 0.7 to 1.4 times their measured conductivities, but Cr₂O₃ at 3.4 times.", "The strongest bonds set the cubic forces' share, which says little of a loosely held atom.", "The carriers' medians are weighted by the heat that each mode carries, and that of the free path needn't be the product of the other two. These medians follow whichever modes still carry the heat, so more scattering can raise them.", "Branches are counted from the lowest at each wavevector.", "The phonons' mesh has 490 wavevectors, and a listed mode's share of the heat is that of all its equivalent wavevectors together. The modes nearest Γ also stand for the longer waves that the mesh misses, so their shares, and those of the lowest frequencies, depend on the mesh.", "Tunnelling between branches is in the conductivity, and is left out of the shares of the heat and of the medians.", "An element's sites are numbered in the order in which the structure lists them.", "The heat capacity and the diffusivity too are the vibrations' alone.", "Wavevectors q are in the reciprocal axes of the conventional cell.", "The remaining notes are on the crystal's structure and ground state.", "r²SCAN can choose the wrong magnetic order, or give one to a crystal that really has none."], "caution": "The crystal's structure or ground state is in some doubt; see the notes after the results.", "structure": {"cell": {"a": 7.321, "c": 9.638}, "sites": [["Mg", "2a", 0, 0, 0], ["Cr", "2c", 0, 0.5, 0.25], ["Cr", "8i", 0.2509, 0, 0.3752], ["S", "8i", 0.2178, 0, 0.6279], ["S", "8i", 0.2825, 0, 0.1286]], "relaxed_in": "r²SCAN", "starting_structure": "a calculated one from the Alexandria database"}, "values": {"conductivity_W_per_m_K": 5.6, "conductivity_by_axis_W_per_m_K": {"a": 6.0, "b": 6.0, "c": 4.8}, "isotopically_pure_conductivity_W_per_m_K": 5.6, "conductivity_in_100_nm_grains_W_per_m_K": 3.6, "conductivity_by_axis_within_one_100_nm_grain_W_per_m_K": {"a": 3.9, "b": 3.9, "c": 3.0}, "frequency_below_which_heat_is_carried_in_100_nm_grains_cm-1": {"50%": 72, "90%": 188}, "percent_of_heat_by_the_lowest_three_branches_in_100_nm_grains": 70, "lattice_thermal_diffusivity_mm2_per_s": 2.6, "isochoric_heat_capacity_MJ_per_m3_K": 2.17, "heat_carriers": {"median_free_path_nm": 45, "median_speed_km_per_s": 3.2, "median_lifetime_ps": 13, "percent_of_heat_capacity_that_carries_half_the_heat": 0.69}, "frequency_below_which_heat_is_carried_cm-1": {"50%": 59, "90%": 152}, "percent_of_heat_by_frequency_cm-1": {"0 to 25": 13, "25 to 50": 29, "50 to 75": 26, "75 to 100": 12, "100 to 125": 4, "125 to 150": 6, "150 to 175": 3, "175 to 200": 2, "200 to 225": 1, "over 225": 4}, "percent_of_heat_by_branch": {"1": 21, "2": 37, "3": 23, "4": 3, "5": 2, "6": 2, "7 to 42": 13}, "modes_that_carry_the_most_heat": [{"branch": 2, "at": "q = (1/7, 0, 0)", "equivalent_wavevectors": 4, "frequency_cm-1": 23, "speed_km_per_s": 3.5, "lifetime_ps": 97, "percent_of_heat": 5.2}, {"branch": 3, "at": "q = (1/7, 0, 1/5)", "equivalent_wavevectors": 8, "frequency_cm-1": 59, "speed_km_per_s": 6.1, "lifetime_ps": 17, "percent_of_heat": 5.1}, {"branch": 3, "at": "q = (1/7, 0, 0)", "equivalent_wavevectors": 4, "frequency_cm-1": 42, "speed_km_per_s": 6.3, "lifetime_ps": 28, "percent_of_heat": 5.0}, {"branch": 2, "at": "q = (1/7, 0, 1/5)", "equivalent_wavevectors": 8, "frequency_cm-1": 31, "speed_km_per_s": 3.2, "lifetime_ps": 38, "percent_of_heat": 3.1}, {"branch": 2, "at": "q = (1/7, 1/7, 0)", "equivalent_wavevectors": 4, "frequency_cm-1": 32, "speed_km_per_s": 3.4, "lifetime_ps": 66, "percent_of_heat": 3.0}, {"branch": 3, "at": "q = (1/7, 1/7, 1/5)", "equivalent_wavevectors": 8, "frequency_cm-1": 72, "speed_km_per_s": 5.8, "lifetime_ps": 12, "percent_of_heat": 2.8}, {"branch": 1, "at": "q = (1/7, 0, 0)", "equivalent_wavevectors": 4, "frequency_cm-1": 21, "speed_km_per_s": 3.2, "lifetime_ps": 57, "percent_of_heat": 2.7}, {"branch": 1, "at": "q = (0, 0, 1/5)", "equivalent_wavevectors": 2, "frequency_cm-1": 24, "speed_km_per_s": 3.4, "lifetime_ps": 77, "percent_of_heat": 2.1}], "heat_capacity_weighted_anharmonic_linewidth_percent_of_frequency": 1.5, "cubic_forces_at_classical_thermal_displacements_percent_of_harmonic": 23, "four_phonon_percent_of_heat_carrying_phonons_scattering": 8, "tunnelling_percent_of_conductivity": 6}, "ground_state": {"method": "r²SCAN", "program": "dft", "energy_above_hull_meV_per_atom": 19, "magnetic_order": "ferromagnetic"}, "notes_on_the_results": {"notes": ["The conductivity would be 9% higher without four-phonon scattering, and 1% lower in the relaxation-time approximation.", "Our own correction for the longest sound waves, which phono3py's mesh samples poorly, gives 15% of the conductivity.", "The grains' walls are taken to scatter every phonon. The conductivity in grains includes 0.35 W/(m K) of tunnelling, which was calculated again with the walls' scattering added to the modes' widths. The values by axis within one grain include tunnelling.", "Tunnelling isn't calculated again for the mean values without four-phonon scattering and with one isotope of each element, but is held at 0.34 W/(m K).", "By the fitted force constants, the lowest optical mode at Γ is 108 cm⁻¹, moving the atoms mostly along c, with 81% of its kinetic energy on Cr (71% on Cr1) and 19% on S (12% on S1); and the lowest mode of the waves that double the cell, at q = (1/2, 0, 1/2), is 60 cm⁻¹, with 52% of its kinetic energy on Cr (37% on Cr2 and 14% on Cr1) and 46% on S (24% on S1 and 22% on S2). A mode can be low because its atoms are heavy, so these shares needn't show which atom is held most loosely.", "A separate calculation of its harmonic spectrum, by frozen waves, found no imaginary mode at its own wavevectors.", "The remaining notes are on the crystal's structure and ground state.", "The crystal's relaxation began in space group F-43m with 14 atoms in the primitive cell, and didn't keep that symmetry.", "The gap depends on the magnetic order: on the k-points of the final runs in r²SCAN, an order with opposed spins at +7.7 meV per Cr has a gap about 0.4 eV wider than the given order's.", "Calculated moments can open a gap as narrow as this crystal's in one that is really a metal, as r²SCAN's do in TaSe₂, though a real gap may also be wider."]}, "run_times": {"this_property": ["Drawing of randomly displaced supercells: 2 s on 4 vCPUs (Intel Xeon).", "r²SCAN single point, 54 runs (spin-polarised): from 76 s (84 atoms, 12 k-points) to 5.3 min (140 atoms, 20 k-points) on 16 vCPUs (AMD EPYC), summing to 2.8 h.", "phono3py and FourPhonon, phonon Boltzmann transport with three-phonon scattering and randomly sampled four-phonon processes, after a fit of force constants to given forces (14 atoms, 490 three-phonon q-points): 2.5 min on 16 vCPUs (Intel Xeon).", "Together these used 45 vCPU-hours."]}}